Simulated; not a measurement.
{"material": "amorphous SiO₂/largely crystalline HfO₂ with an oxide layer of 50% C and 50% Ca", "family": "dipole layers between amorphous silica and largely crystalline hafnia", "design": {"dopant": "C", "codopant": "Ca", "share": 50}, "added_cations_1e14_per_cm2": {"C": 3.63, "Ca": 3.63}, "method": "Learned potentials made this structure. NEP89 quenched the two films, and PET-MAD relaxed them, and then, with every mass set to 25 u, melted the middle of the stack at 5000 K, held it at 3200 K for 4.5 ps, cooled it to 1400 K in 9 ps and then to 100 K, and relaxed it. r²SCAN at 500 eV (PAW, Γ point, dipole correction) then relaxed it for up to 12 steps, towards 0.12 eV/Å. Atoms tagged 0 stayed where the potentials put them, and those tagged 2 moved as one body. The undoped stacks' and crystalline oxides' values were calculated beforehand in the DFT code, with the same PAW files. A threshold shift is the vacuum step of a blank, which is the same stack with a layer of HfO₂, less this stack's. In trials with C alone, no chain of bonds joined the silica to the hafnia in 12 of 16 cells. The shift of such a cell is that of two separate faces with the oxide between them, and not of a bonded gate stack. About half of the carbon was free CO₂.", "check_against_measurements": "This method missed its check: for six elements, differences between mean shifts were 0.32 V off, where 0.25 was allowed and predicting no change gives 0.44. That supports a large change's direction, and not its size. The other quantities are unchecked. No measured shift was compared for C. No measured shift was compared for Ca.", "limits": "There is no silicon channel, gate metal or fixed charge, and the layer was put at the interface by hand. The potentials have no explicit long-range electrostatics. PET-MAD's energies favour large dipoles more than r²SCAN's do, so it probably exaggerates differences between layers. The slab's free faces can set its gap. The melt's height is fixed by an assumed volume for each oxide, which the added thickness mostly repeats.", "note": "This is one small glass. Its step scatters from glass to glass by 0.6 to 1.2 V, depending on the layer, so only the mean of many is a prediction. A state's shares are as the DFT code divides it among the atoms, and another division would give other shares.", "zero_of_the_shifts": "The blank only adds HfO₂ to HfO₂, which should shift nothing, yet its vacuum step lies 0.26 ± 0.05 V from that of the stack with no layer, for an unknown cause. So the zero of these shifts is unsure by about that much, and those from the blank were mostly more negative than the measured ones.", "threshold_shift_of_all_cells_V": {"mean": -0.777, "standard_error": 0.092, "cells": 124, "mean_from_the_stack_with_no_layer": -0.517}, "r2SCAN": {"vacuum_step_hafnia_less_silica_eV": -1.552, "slab_gap_eV": 4.007, "highest_filled_state_shares": {"Si": 0.05, "O": 0.94, "Hf": 0.0, "Ca": 0.01, "C": 0.0}, "lowest_empty_state_shares": {"Si": 0.0, "O": 0.4, "Hf": 0.6, "Ca": 0.0, "C": 0.0}, "threshold_shift_V": 0.148, "largest_force_left_eV_per_angstrom": 0.108, "dopants": {"C": {"effective_coordination_number": 2.93, "oxygen_bond_angstrom": 1.281, "share_of_its_oxygens_on_Si": 0.08, "share_of_its_oxygens_on_Hf": 0.67}, "Ca": {"effective_coordination_number": 4.89, "oxygen_bond_angstrom": 2.328, "share_of_its_oxygens_on_Si": 0.19, "share_of_its_oxygens_on_Hf": 0.67}}, "Si_O_Si_bridges": 45, "oxygens_on_one_Si": 6, "O_O_bonds": 0}, "structure_from_the_learned_potentials": {"cell_angstrom": [10.5, 10.5, 29.0], "elements": "Si O Si O O Si Si O Si O O O O Si O Si O O O O Si O Si O O Si Si Si O O O O Si O O Si O O O Si O O O Si O Si O O O O O O O Si Si O O O O O O O Si Si Si O Si O O Si O O O Hf O O O Hf Hf O Hf O O O O O O O O O O Hf O O O Hf O O O Hf O O O O O Hf O O O Hf O Hf O Hf Hf O Hf O O O O O Hf Hf O Hf Hf O O O Hf O Hf Hf O O Hf O O O Hf O Hf Hf O O O O O O O O Ca Ca O C O C C Ca O C O Ca", "tags": "00001100011011111111101000011110101011010100110101001100111000000000110012211121221212212221111111212211222122122122121112221111221221122122211111111111111111111111", "positions_angstrom": [[4.75, 7.036, 8.451], [2.42, 5.132, 5.705], [0.911, 1.338, 5.97], [9.968, 1.146, 5.201], [8.627, 9.264, 11.161], [7.563, 5.872, 9.132], [4.015, 5.354, 6.082], [6.361, 6.863, 8.661], [9.177, 10.267, 5.634], [10.323, 8.588, 9.465], [5.058, 1.29, 11.81], [8.077, 5.046, 7.803], [1.058, 3.361, 12.213], [3.984, 0.785, 10.627], [7.127, 4.911, 10.425], [1.036, 8.487, 12.481], [2.6, 4.357, 10.328], [10.243, 7.535, 12.163], [4.407, 0.927, 9.101], [2.277, 8.587, 9.184], [1.402, 4.6, 9.224], [4.184, 5.686, 7.691], [3.164, 8.334, 10.507], [8.884, 2.545, 7.915], [4.571, 6.675, 5.294], [6.017, 2.934, 6.057], [1.333, 4.062, 6.298], [7.799, 5.241, 11.885], [2.321, 7.758, 11.765], [7.699, 6.85, 12.207], [3.797, 9.729, 10.995], [9.097, 10.41, 7.274], [10.109, 3.52, 11.428], [2.568, 8.235, 5.313], [2.697, 1.74, 10.879], [8.727, 3.839, 6.942], [0.687, 9.874, 11.619], [6.958, 1.095, 9.568], [7.56, 3.459, 5.853], [8.841, 7.607, 11.316], [10.188, 4.301, 6.305], [7.096, 4.398, 13.12], [1.618, 2.688, 5.464], [0.97, 7.788, 8.666], [1.111, 6.199, 8.97], [10.053, 9.813, 10.464], [4.386, 8.223, 7.39], [9.13, 2.331, 11.698], [6.209, 0.022, 7.309], [9.848, 0.69, 9.695], [0.701, 8.116, 7.132], [10.209, 9.089, 5.113], [0.09, 3.882, 9.869], [2.492, 3.228, 11.5], [6.171, 10.5, 5.679], [0.667, 1.459, 7.569], [8.69, 6.819, 9.871], [3.702, 3.387, 12.648], [4.248, 7.26, 9.976], [5.818, 1.536, 5.218], [7.659, 10.104, 5.104], [1.819, 3.884, 7.82], [4.148, 8.184, 5.768], [5.887, 1.155, 8.419], [1.2, 8.951, 5.827], [4.926, 4.071, 5.665], [9.696, 1.158, 8.159], [5.078, 9.391, 5.178], [9.365, 4.89, 11.934], [4.415, 1.944, 13.191], [1.77, 10.483, 5.839], [5.759, 2.565, 7.628], [1.408, 8.968, 13.974], [4.25, 2.493, 23.472], [0.25, 9.496, 21.884], [6.898, 4.203, 20.32], [8.235, 2.484, 17.265], [9.761, 0.967, 17.073], [6.916, 7.743, 22.369], [6.823, 7.368, 20.324], [4.253, 5.992, 23.471], [3.107, 0.744, 23.894], [8.159, 0.434, 15.601], [5.549, 7.741, 23.842], [9.417, 3.815, 19.619], [0.252, 5.995, 21.884], [5.5, 9.495, 21.886], [7.191, 4.154, 15.333], [0.297, 4.243, 23.839], [8.026, 2.493, 22.08], [8.028, 5.993, 22.079], [6.139, 2.546, 16.223], [1.631, 5.793, 14.208], [9.489, 1.148, 19.318], [7.5, 5.718, 18.4], [5.709, 5.793, 19.59], [1.8, 3.8, 15.159], [5.963, 2.668, 18.292], [8.356, 4.243, 23.892], [8.75, 6.243, 19.821], [5.498, 2.494, 21.885], [3.108, 7.744, 23.893], [10.341, 4.902, 15.215], [1.403, 7.9, 20.151], [0.247, 2.492, 21.881], [9.502, 2.492, 23.468], [3.106, 4.244, 23.896], [2.826, 0.872, 16.582], [5.548, 4.242, 23.841], [9.505, 9.492, 23.472], [0.535, 2.575, 17.612], [9.501, 5.992, 23.469], [0.3, 0.744, 23.841], [7.862, 2.535, 19.324], [1.665, 4.243, 22.368], [2.778, 9.494, 22.082], [1.912, 0.18, 14.904], [5.501, 5.992, 21.884], [0.635, 10.052, 17.905], [3.744, 6.886, 19.227], [2.83, 2.326, 18.856], [8.359, 0.745, 23.896], [4.252, 9.493, 23.47], [6.915, 0.743, 22.37], [10.378, 6.077, 18.633], [0.094, 9.386, 19.778], [2.529, 3.235, 17.007], [4.4, 0.384, 19.441], [2.776, 2.494, 22.083], [2.779, 5.992, 22.082], [4.77, 2.408, 19.865], [5.548, 0.745, 23.843], [1.665, 0.742, 22.367], [1.74, 5.957, 19.287], [9.081, 8.215, 19.673], [8.027, 9.494, 22.088], [1.667, 7.743, 22.368], [1.461, 0.625, 20.193], [8.358, 7.74, 23.895], [0.299, 7.744, 23.84], [6.914, 4.243, 22.368], [1.52, 4.263, 20.285], [2.718, 0.229, 18.491], [0.553, 2.552, 19.692], [5.837, 5.686, 14.432], [7.934, 10.093, 17.601], [3.304, 8.725, 18.017], [5.586, 2.162, 14.242], [6.136, 0.44, 16.555], [3.163, 1.063, 13.695], [6.816, 1.094, 20.268], [0.259, 0.992, 15.346], [6.42, 9.516, 19.422], [9.266, 4.602, 17.102], [4.384, 3.486, 16.246], [1.028, 4.885, 14.838], [2.291, 5.072, 17.612], [4.129, 7.846, 18.42], [6.69, 4.799, 14.326], [7.484, 1.001, 11.579], [4.331, 4.362, 19.773], [7.377, 0.1, 16.554], [5.353, 7.794, 18.108], [3.692, 4.964, 14.418]]}, "structure_after_r2SCAN": {"cell_angstrom": [10.5, 10.5, 29.0], "elements": "Si O Si O O Si Si O Si O O O O Si O Si O O O O Si O Si O O Si Si Si O O O O Si O O Si O O O Si O O O Si O Si O O O O O O O Si Si O O O O O O O Si Si Si O Si O O Si O O O Hf O O O Hf Hf O Hf O O O O O O O O O O Hf O O O Hf O O O Hf O O O O O Hf O O O Hf O Hf O Hf Hf O Hf O O O O O Hf Hf O Hf Hf O O O Hf O Hf Hf O O Hf O O O Hf O Hf Hf O O O O O O O O Ca Ca O C O C C Ca O C O Ca", "tags": "00001100011011111111101000011110101011010100110101001100111000000000110012211121221212212221111111212211222122122122121112221111221221122122211111111111111111111111", "positions_angstrom": [[4.75, 7.036, 8.451], [2.42, 5.132, 5.705], [0.911, 1.338, 5.97], [9.968, 1.146, 5.201], [8.561, 9.241, 11.123], [7.54, 5.856, 9.11], [4.015, 5.354, 6.082], [6.361, 6.863, 8.661], [9.177, 10.267, 5.634], [10.325, 8.573, 9.482], [4.899, 1.318, 11.687], [8.077, 5.046, 7.803], [0.895, 3.241, 12.099], [3.87, 0.77, 10.503], [7.056, 4.896, 10.374], [0.944, 8.402, 12.445], [2.477, 4.38, 10.311], [10.156, 7.476, 12.112], [4.37, 0.874, 9.005], [2.277, 8.579, 9.158], [1.312, 4.608, 9.187], [4.184, 5.686, 7.691], [3.131, 8.315, 10.495], [8.884, 2.545, 7.915], [4.571, 6.675, 5.294], [6.017, 2.934, 6.057], [1.333, 4.062, 6.298], [7.69, 5.224, 11.844], [2.251, 7.722, 11.724], [7.606, 6.836, 12.155], [3.708, 9.733, 10.968], [9.097, 10.41, 7.274], [9.956, 3.486, 11.332], [2.568, 8.235, 5.313], [2.566, 1.721, 10.699], [8.727, 3.839, 6.942], [0.598, 9.84, 11.66], [6.913, 1.077, 9.601], [7.56, 3.459, 5.853], [8.761, 7.586, 11.276], [10.188, 4.301, 6.305], [6.928, 4.401, 13.048], [1.618, 2.688, 5.464], [0.97, 7.788, 8.666], [1.063, 6.201, 8.942], [9.993, 9.8, 10.46], [4.386, 8.223, 7.39], [8.963, 2.309, 11.586], [6.209, 0.022, 7.309], [9.86, 0.678, 9.688], [0.701, 8.116, 7.132], [10.209, 9.089, 5.113], [-0.028, 3.907, 9.796], [2.329, 3.176, 11.383], [6.171, 10.5, 5.679], [0.667, 1.459, 7.569], [8.667, 6.795, 9.842], [3.497, 3.368, 12.55], [4.238, 7.26, 9.977], [5.818, 1.536, 5.218], [7.659, 10.104, 5.104], [1.819, 3.884, 7.82], [4.148, 8.184, 5.768], [5.887, 1.155, 8.419], [1.2, 8.951, 5.827], [4.926, 4.071, 5.665], [9.696, 1.158, 8.159], [5.078, 9.391, 5.178], [9.248, 4.846, 11.906], [4.182, 1.919, 13.044], [1.77, 10.483, 5.839], [5.759, 2.565, 7.628], [1.274, 8.855, 13.954], [3.568, 2.416, 23.151], [-0.432, 9.419, 21.563], [6.315, 4.179, 20.008], [7.649, 2.393, 17.004], [9.22, 0.87, 16.728], [6.234, 7.665, 22.048], [6.144, 7.274, 19.992], [3.571, 5.914, 23.15], [2.425, 0.666, 23.573], [7.593, 0.355, 15.288], [4.867, 7.664, 23.521], [8.798, 3.724, 19.294], [-0.43, 5.918, 21.563], [4.819, 9.418, 21.564], [6.706, 4.203, 15.241], [-0.385, 4.165, 23.518], [7.344, 2.415, 21.76], [7.347, 5.916, 21.758], [5.668, 2.514, 16.035], [1.173, 5.782, 14.0], [8.874, 1.049, 19.038], [6.847, 5.632, 18.057], [5.049, 5.702, 19.245], [1.285, 3.763, 14.894], [5.362, 2.583, 18.059], [7.675, 4.166, 23.571], [8.064, 6.12, 19.51], [4.816, 2.417, 21.564], [2.427, 7.666, 23.572], [9.841, 4.89, 14.937], [0.727, 7.843, 19.836], [-0.435, 2.414, 21.56], [8.82, 2.414, 23.147], [2.424, 4.166, 23.576], [2.242, 0.835, 16.304], [4.866, 4.165, 23.52], [8.823, 9.415, 23.151], [-0.06, 2.492, 17.298], [8.819, 5.914, 23.148], [-0.382, 0.667, 23.52], [7.249, 2.436, 19.064], [0.983, 4.166, 22.047], [2.097, 9.417, 21.761], [1.472, 0.231, 14.576], [4.819, 5.915, 21.563], [0.002, 9.966, 17.604], [3.091, 6.799, 18.92], [2.204, 2.221, 18.567], [7.677, 0.668, 23.575], [3.57, 9.416, 23.15], [6.233, 0.666, 22.049], [9.718, 5.986, 18.341], [-0.617, 9.324, 19.471], [1.986, 3.191, 16.738], [3.773, 0.251, 19.094], [2.094, 2.417, 21.762], [2.097, 5.915, 21.761], [4.107, 2.28, 19.567], [4.867, 0.667, 23.522], [0.983, 0.665, 22.046], [1.069, 5.904, 18.997], [8.42, 8.101, 19.374], [7.345, 9.416, 21.767], [0.985, 7.666, 22.046], [0.833, 0.536, 19.885], [7.676, 7.663, 23.574], [-0.383, 7.667, 23.519], [6.232, 4.166, 22.046], [0.882, 4.189, 19.964], [2.069, 0.116, 18.188], [-0.063, 2.474, 19.374], [5.4, 5.626, 14.118], [7.396, 9.98, 17.283], [2.606, 8.608, 17.691], [5.364, 2.124, 14.07], [5.591, 0.377, 16.309], [2.924, 1.038, 13.512], [6.159, 0.988, 19.963], [-0.272, 0.883, 15.012], [5.792, 9.417, 19.062], [8.697, 4.532, 16.792], [3.852, 3.428, 15.978], [0.537, 4.867, 14.591], [1.661, 5.009, 17.332], [3.453, 7.744, 18.081], [6.311, 4.795, 14.156], [7.315, 0.992, 11.651], [3.716, 4.24, 19.454], [6.824, 0.018, 16.258], [4.668, 7.695, 17.734], [3.238, 4.984, 14.261]]}, "run_times": ["melt and quench of 2 cells with the learned potential PET-MAD, 64 runs (164 atoms): 2,156 to 4,932 s each on 4 vCPUs (AMD EPYC, Intel Xeon).", "r²SCAN relaxation, 125 runs (164 atoms): 141 to 1,114 s each on 16 vCPUs (AMD EPYC, Intel Xeon).", "HSE06 single point, 4 runs (164 atoms): 451 to 696 s each on 16 vCPUs (AMD EPYC)."]}